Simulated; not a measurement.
{"series": "Core levels after a step on α-cristobalite SiO₂(101) with 4.9 single silanols per nm²: a precursor of V binds at O–H, whose hydrogen goes to the ligand O", "what_changes": "the rest of the precursor", "about": "These values are gathered from the members' own records, and the series may have further members that aren't given here. A pair of members is compared in the methods that have both. The methods disagree on it if two put it in opposite orders, each by more than any stated margin, and it's otherwise too close to tell if one is within that margin. Signs are counted likewise. A percentage is null where the mean size is within the margin. Agreement between methods doesn't show that they're right.", "quantities": [{"quantity": "V 2p3/2 binding energy from the clean face's vacuum level, in eV", "methods_and_checks": ["Plane-wave PAW DFT in VASP 6.6.1, as the difference of total energies with and without a core hole, corrected on a surface for the hole's periodic images. Each functional takes the same structure, which r²SCAN+rVV10 in our DFT code relaxed, mostly from a learned potential's proposal. Each element's binding energies are tied to one measured line, so the functionals' agreement on their size shows little, and it's their changes between members that test them. The runs have a frozen core, and on our test molecules r²SCAN's 2p shifts of Al, Si, P and S were on average 6 to 7% larger than all-electron PySCF's, by up to 0.6 eV, and some metals' were off by as large a share or more. A small shift whose initial- and final-state parts nearly cancel can be off by a larger one. A member with unlike atoms of an element gives the sort that its note names. Unless the quantity names an element, that atom can be of another element from one member to the next, as the one that binds comes first. Outside metals each face has its own zero, its vacuum level, so a change of binding energy between faces includes that of their potentials, and spectra wouldn't show it as it stands. Members can differ in their site and coverage, and their own records have the known errors."], "members": [{"member": "VO(OiPr)₃", "note": "2p3/2 of V in C9H22O4V, bonded to 4 O, and to O of the surface; its sort is unchecked against measurements", "r²SCAN": 523.23, "HSE06": 523.58, "PBEsol": 522.67}, {"member": "VOCl₃", "note": "2p3/2 of V in Cl3HOV, bonded to O and 3 Cl, and to O of the surface; its own record has a doubt; its sort is unchecked against measurements. Its energy was slow to settle, probably as electrons drifted into a level that the hole pulls down, so every functional's value may include some or all of that transfer. Its values, but for PBEsol's, are from a second start, which stops sooner, with less transfer of electrons, and where a transfer is real the first may be the better.", "HSE06": 524.18, "PBEsol": 523.29}]}, {"quantity": "O 1s binding energy from the clean face's vacuum level, in eV", "methods_and_checks": ["Plane-wave PAW DFT in VASP 6.6.1, as the difference of total energies with and without a core hole, corrected on a surface for the hole's periodic images. Each functional takes the same structure, which r²SCAN+rVV10 in our DFT code relaxed, mostly from a learned potential's proposal. Each element's binding energies are tied to one measured line, so the functionals' agreement on their size shows little, and it's their changes between members that test them. The runs have a frozen core, and on our test molecules r²SCAN's 2p shifts of Al, Si, P and S were on average 6 to 7% larger than all-electron PySCF's, by up to 0.6 eV, and some metals' were off by as large a share or more. A small shift whose initial- and final-state parts nearly cancel can be off by a larger one. A member with unlike atoms of an element gives the sort that its note names. Unless the quantity names an element, that atom can be of another element from one member to the next, as the one that binds comes first. Outside metals each face has its own zero, its vacuum level, so a change of binding energy between faces includes that of their potentials, and spectra wouldn't show it as it stands. Members can differ in their site and coverage, and their own records have the known errors."], "members": [{"member": "VO(OiPr)₃", "note": "1s of O in C9H22O4V, bonded to H and V; its sort is unchecked against measurements", "r²SCAN": 537.1, "HSE06": 537.14, "PBEsol": 537.11}, {"member": "VOCl₃", "note": "1s of O in Cl3HOV, bonded to H and V; its sort is unchecked against measurements", "r²SCAN": 537.7, "HSE06": 537.79, "PBEsol": 537.65}], "agreement": {"margin": 0.1, "all methods": {"on_each_member's_sign": {"agree": 2, "disagree": 0}, "on_each_pair's_order": {"agree": 1, "disagree": 0}}, "HSE06 against r²SCAN": {"on_each_member's_sign": {"agree": 2, "disagree": 0}, "on_each_pair's_order": {"agree": 1, "disagree": 0}, "mean_difference": 0.065, "mean_absolute_difference_as_percent_of_the_mean_size": 0.0, "mean_absolute_difference_in_changes_between_members_as_percent_of_their_mean_size": 8.3}, "PBEsol against r²SCAN": {"on_each_member's_sign": {"agree": 2, "disagree": 0}, "on_each_pair's_order": {"agree": 1, "disagree": 0}, "mean_difference": -0.02, "mean_absolute_difference_as_percent_of_the_mean_size": 0.0, "mean_absolute_difference_in_changes_between_members_as_percent_of_their_mean_size": 10.0}}}, {"quantity": "shift from the substrate's own line, of a surface atom that the species has changed, in eV", "methods_and_checks": ["Plane-wave PAW DFT in VASP 6.6.1, as the difference of total energies with and without a core hole, corrected on a surface for the hole's periodic images. Each functional takes the same structure, which r²SCAN+rVV10 in our DFT code relaxed, mostly from a learned potential's proposal. Each element's binding energies are tied to one measured line, so the functionals' agreement on their size shows little, and it's their changes between members that test them. The runs have a frozen core, and on our test molecules r²SCAN's 2p shifts of Al, Si, P and S were on average 6 to 7% larger than all-electron PySCF's, by up to 0.6 eV, and some metals' were off by as large a share or more. A small shift whose initial- and final-state parts nearly cancel can be off by a larger one. A member with unlike atoms of an element gives the sort that its note names. Unless the quantity names an element, that atom can be of another element from one member to the next, as the one that binds comes first. Outside metals each face has its own zero, its vacuum level, so a change of binding energy between faces includes that of their potentials, and spectra wouldn't show it as it stands. Members can differ in their site and coverage, and their own records have the known errors."], "members": [{"member": "VO(OiPr)₃", "note": "1s of surface O bonded to Si, and to V of the species; its sort is unchecked against measurements", "r²SCAN": -1.35, "HSE06": -1.3, "PBEsol": -1.27}, {"member": "VOCl₃", "note": "1s of surface O bonded to Si, and to V of the species; its sort is unchecked against measurements", "r²SCAN": -0.38, "HSE06": -0.32, "PBEsol": -0.36}], "agreement": {"margin": 0.1, "all methods": {"on_each_member's_sign": {"agree": 2, "disagree": 0}, "on_each_pair's_order": {"agree": 1, "disagree": 0}}, "HSE06 against r²SCAN": {"on_each_member's_sign": {"agree": 2, "disagree": 0}, "on_each_pair's_order": {"agree": 1, "disagree": 0}, "mean_difference": 0.055, "mean_absolute_difference_as_percent_of_the_mean_size": 6.4, "mean_absolute_difference_in_changes_between_members_as_percent_of_their_mean_size": 1.0}, "PBEsol against r²SCAN": {"on_each_member's_sign": {"agree": 2, "disagree": 0}, "on_each_pair's_order": {"agree": 1, "disagree": 0}, "mean_difference": 0.05, "mean_absolute_difference_as_percent_of_the_mean_size": 5.8, "mean_absolute_difference_in_changes_between_members_as_percent_of_their_mean_size": 6.2}}}]}